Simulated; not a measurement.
{"formula": "Gd3Mn2C6", "space_group": "P6_3/m", "property": "magnetic moments under pressure", "method": {"name": "r²SCAN, from cells of slightly less and more volume with the shape and atoms relaxed, at 0 K", "program": "dft", "known_error": "In our tests of r²SCAN on three strongly magnetic metals, the net moment's fall with pressure was within 12% of the measured one in two of them, but three times too small in YFe₂, and in 29 crystals whose d ln m/d ln V was 1 or more, another meta-GGA found no magnetic order in half, and typically differed by a factor of two in the rest."}, "notes": ["The remaining notes are on the crystal's structure and ground state.", "r²SCAN can give a metal moments that are too large, or that the real one lacks, and can choose the wrong order."], "values": {"log_moment_slope_with_log_volume": 0.43, "hydrostatic_bulk_modulus_GPa": 132}, "structure": {"cell": {"a": 8.151, "c": 5.05}, "sites": [["Gd", "6h", 0.3828, 0.0681, 0.25], ["Mn", "2b", 0, 0, 0], ["Mn", "2c", "1/3", "2/3", 0.25], ["C", "6h", 0.0376, 0.8091, 0.25], ["C", "6h", 0.1374, 0.7171, 0.25]], "relaxed_in": "r²SCAN", "starting_structure": "a calculated one from the Materials Project"}, "ground_state": {"method": "r²SCAN", "program": "dft", "energy_above_hull_meV_per_atom": 9, "magnetic_order": "ferrimagnetic"}, "notes_on_the_results": {"notes": ["With 2% less and more volume (steps of 0.02 in ln V), and the shape and atoms relaxed, in the same magnetic order, the pressure changes by +2.78 and −2.49 GPa, which is a bulk modulus of 132 GPa. Each 1% of volume changes a by 0.32% and c by 0.35%.", "The integral of the spin density's size, which is 2.45 μB per atom, changes by −0.84% when squeezed and by +0.86% when stretched, so d ln m/d ln V is 0.43. The net moment changes by +0.052 and −0.065 μB per formula unit."]}, "run_times": {"this_property": ["r²SCAN relaxation in a fixed cell, 5 runs (22 atoms, 360 k-points, spin-polarised): from 40 s (3 steps) to 2.1 min (5 steps) on 16 vCPUs, summing to 7.0 min."]}}